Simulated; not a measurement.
{"material": "IrSi on GaSb(001)", "family": "semiconductors under one contact", "design": {"semiconductor": "GaSb", "face": "(001)", "contact": "IrSi"}, "name": "IrSi on GaSb(001)", "semiconductor": "GaSb", "semiconductor_face": "(001)", "contact": "IrSi", "contact_structure": "MnP type", "contact_space_group": "Pnma", "spin": "none, so any magnetic order is left out", "terminating_element": null, "segregated_element": null, "method": "Periodic cells of alternating semiconductor and contact, each with two interfaces and its own orientation of the contact, which takes the strain. The learned potential PET-MAD chose each cell's endings and arrangement. Our DFT code then relaxed all but the semiconductor's middle in r²SCAN (PAW, 480 eV). A barrier joins r²SCAN's Fermi level to the bulk's HSE06 band edges through the electrostatic potential in that middle, with spin–orbit coupling in the valence edge. It and the interface energy are means of the cell's two interfaces. The interface energy is against the bulk semiconductor and the strained contact, whose strain energy is the learned potential's, at the chemical potentials given, which are in the middle of any range that is left free, and against the pure element for any added atoms. That with no reservoir has each cell at the potentials that favour it least, of those that the two crystals allow. A relaxation has settled once its forces are under 0.12 eV/Å and the next step promises under 0.03 eV, or once they are under 0.35 eV/Å and two steps have gained under 0.03 eV.", "check_against_measurements": {"summary": "The calculated electron barriers were compared with 84 published values, for cleanly laid metals and a few silicides on 16 semiconductors, and their difference between two semiconductors under one contact was 0.42 eV off (root mean square), or 0.38 eV without two partly finished cases. Diamond, SiC, GaN and ZnO were then set aside, as their barriers had been 0.6 to 1.2 eV off in separate checks of changing the contact, and on the other eleven it was 0.30 eV off, against 0.58 eV for predicting none, with barriers that were 0.16 eV too low on average, and nearly 0.4 eV on ZnS, ZnTe and CdTe. The difference between two contacts on one III–V crystal was worse than predicting none, and so was that between two nitrides or other such compounds on Si or Ge. On Ge, counting a later comparison, six of the seven contacts that were calculated under 0.35 eV measure 0.49 to 0.60. The ordered alloys, InAs, GaSb, AlSb, AlP, BP, BAs, BeTe, CdSe, the polar faces of CdS, compound contacts on any of these but Si and Ge, hole barriers, interface energies and the effect of changing the face are unchecked.", "properties": {"electron barrier": {"bar": "missed, with an error in a change of 0.42 eV, against a bar of 0.40 and 1.50 for predicting no change, once two partly finished cases are counted", "least_change_taken_as_resolved": "0.45 eV"}}, "failed": {"a barrier's change between two contacts on one III–V crystal": "an error in a change of 0.22 eV, against a bar of 0.40 and 0.17 for predicting no change", "a barrier's change between two nitrides or other such compounds on Si or Ge": "an error in a change of 0.36 eV, against a bar of 0.40 and 0.26 for predicting no change"}}, "notes": ["every interface is clean and at 0 K; the search lets the outer 3 to 4 Å of each crystal mix, which for a reactive metal can take up most or all of the contact, as that may be only 11 Å thick", "the search is short and can miss the lowest arrangement, and the barriers have no image lowering or band bending", "the k-mesh is shifted to leave out the zone's centre, so states at a band's very edge aren't sampled; a negative barrier means that the Fermi level lies in the band, and its size is rough", "VASP supplied the band edges' small steps from the k-mesh to the true extrema, and the spin–orbit shift"], "caution": "Some of these results are doubtful; see the notes after them.", "electron_barrier_eV": 0.26, "hole_barrier_eV": 0.28, "hse06_band_gap_eV": 0.54, "interface_energy_J_per_m2": 1.06, "interface_energy_with_no_reservoir_J_per_m2": 1.31, "values_are": "means over the cells", "cells_without_a_result": 0, "barrier_standard_error_eV": 0.11, "barrier_standard_error_is": "from the difference between a cell's two interfaces", "chemical_potentials_against_the_elements_eV": {"Ga": -0.23, "Sb": -0.23, "Ir": -0.73, "Si": -0.73}, "cells": [{"contact_face": "(110)", "contact_strains_percent": [-2.1, -4.6], "area_angstrom2": 37.6, "formula": "Ga17Ir18Sb16Si16", "electron_barrier_eV": 0.26, "hole_barrier_eV": 0.28, "interface_energy_J_per_m2": 0.96, "rough_electron_barriers_at_the_semiconductors_upper_and_lower_faces_from_the_field_in_its_middle_eV": [0.47, 0.05], "k_mesh": [4, 4, 1], "largest_force_eV_per_angstrom": 0.064, "relaxation_settled": true, "thickest_mixed_layer_angstrom": 0.0, "contact_atoms": 34, "contact_atoms_over_3.6_angstrom_from_the_semiconductors": 21, "structure_from_the_learned_potential": {"lattice_angstrom": [[4.336, 4.336, 0.0], [-4.336, 4.336, 0.0], [0.514, 3.758, 37.181]], "species": ["Ir", "Ir", "Si", "Si", "Ir", "Ir", "Si", "Si", "Ir", "Ir", "Ga", "Ga", "Sb", "Sb", "Ga", "Ga", "Sb", "Sb", "Ga", "Ga", "Sb", "Sb", "Ga", "Ga", "Sb", "Sb", "Ga", "Ga", "Sb", "Sb", "Ga", "Ga", "Sb", "Sb", "Ga", "Ga", "Sb", "Sb", "Ga", "Ga", "Sb", "Sb", "Ga", "Ir", "Ir", "Si", "Si", "Ir", "Ir", "Si", "Si", "Ir", "Ir", "Si", "Si", "Ir", "Ir", "Si", "Si", "Ir", "Ir", "Si", "Si", "Ir", "Ir", "Si", "Si"], "cartesian_positions_angstrom": [[-3.422, 3.621, -15.101], [0.901, 3.584, -15.042], [-2.368, 5.758, -14.501], [-1.352, 3.435, -13.872], [-0.23, 5.563, -13.577], [-0.25, 1.265, -13.584], [1.962, 4.435, -13.107], [0.118, 7.77, -12.753], [2.025, 6.571, -11.834], [2.261, 2.474, -11.84], [-0.002, 2.199, -11.242], [-0.086, 5.682, -11.052], [-2.297, 4.34, -10.191], [2.243, 4.355, -10.017], [-0.047, 4.327, -8.504], [-4.299, 4.352, -8.38], [0.002, 2.193, -6.912], [-0.002, 6.477, -6.93], [-2.168, 2.168, -5.366], [2.168, 2.168, -5.366], [-2.168, 4.336, -3.833], [2.168, 4.336, -3.833], [0.0, 0.0, -2.3], [0.0, 4.336, -2.3], [0.0, 2.168, -0.766], [0.0, 6.504, -0.766], [-2.168, 2.168, 0.766], [2.168, 2.168, 0.766], [-2.168, 4.336, 2.3], [2.168, 4.336, 2.3], [0.0, 0.0, 3.833], [0.0, 4.336, 3.833], [0.0, 2.168, 5.366], [0.0, 6.504, 5.366], [-2.174, 2.166, 6.91], [2.174, 2.164, 6.901], [-2.175, 4.339, 8.441], [2.166, 4.324, 8.446], [-0.003, 4.255, 9.974], [-0.011, 0.07, 9.986], [0.081, 6.482, 11.463], [0.056, 2.164, 11.691], [-1.947, 4.371, 12.623], [-2.002, 6.682, 13.166], [2.175, 6.417, 13.26], [3.278, 4.416, 13.807], [-0.009, 6.356, 14.358], [1.11, 4.262, 14.849], [-3.254, 4.179, 14.83], [-1.012, 3.211, 15.141], [1.289, 2.077, 15.64], [-0.92, 5.351, 16.332], [-0.894, 1.102, 16.177], [0.085, 7.548, 16.774], [1.257, 5.205, 17.192], [2.223, 3.036, 17.679], [-2.103, 3.027, 17.698], [0.081, 1.985, 18.183], [-1.9, 5.251, 18.717], [0.261, 4.2, 19.172], [-4.048, 4.205, 19.219], [1.294, 6.354, 19.679], [2.416, 4.017, 20.125], [-0.903, 6.163, 20.705], [-0.921, 1.817, 20.689], [-3.069, 5.154, 21.19], [-0.762, 4.015, 21.627]]}, "structure_relaxed_in_r2scan": {"lattice_angstrom": [[4.336, 4.336, 0.0], [-4.336, 4.336, 0.0], [0.425, 3.842, 37.113]], "species": ["Ir", "Ir", "Si", "Si", "Ir", "Ir", "Si", "Si", "Ir", "Ir", "Ga", "Ga", "Sb", "Sb", "Ga", "Ga", "Sb", "Sb", "Ga", "Ga", "Sb", "Sb", "Ga", "Ga", "Sb", "Sb", "Ga", "Ga", "Sb", "Sb", "Ga", "Ga", "Sb", "Sb", "Ga", "Ga", "Sb", "Sb", "Ga", "Ga", "Sb", "Sb", "Ga", "Ir", "Ir", "Si", "Si", "Ir", "Ir", "Si", "Si", "Ir", "Ir", "Si", "Si", "Ir", "Ir", "Si", "Si", "Ir", "Ir", "Si", "Si", "Ir", "Ir", "Si", "Si"], "cartesian_positions_angstrom": [[-3.444, 3.562, -15.054], [0.88, 3.533, -14.979], [-2.372, 5.722, -14.486], [-1.363, 3.414, -13.861], [-0.227, 5.531, -13.481], [-0.283, 1.245, -13.571], [1.947, 4.455, -13.096], [0.072, 7.765, -12.73], [1.99, 6.588, -11.805], [2.248, 2.494, -11.838], [-0.023, 2.225, -11.254], [-0.112, 5.732, -10.951], [-2.263, 4.332, -10.154], [2.267, 4.364, -9.989], [0.013, 4.333, -8.486], [-4.277, 4.368, -8.373], [0.004, 2.198, -6.898], [0.002, 6.492, -6.921], [-2.168, 2.168, -5.366], [2.168, 2.168, -5.366], [-2.168, 4.336, -3.833], [2.168, 4.336, -3.833], [0.0, 0.0, -2.3], [0.0, 4.336, -2.3], [0.0, 2.168, -0.766], [0.0, 6.504, -0.766], [-2.168, 2.168, 0.766], [2.168, 2.168, 0.766], [-2.168, 4.336, 2.3], [2.168, 4.336, 2.3], [0.0, 0.0, 3.833], [0.0, 4.336, 3.833], [0.0, 2.168, 5.366], [0.0, 6.504, 5.366], [-2.17, 2.169, 6.902], [2.18, 2.155, 6.895], [-2.136, 4.333, 8.447], [2.21, 4.323, 8.429], [0.062, 4.261, 9.961], [0.019, 0.091, 9.978], [0.108, 6.497, 11.441], [0.091, 2.178, 11.7], [-1.923, 4.368, 12.603], [-1.969, 6.686, 13.131], [2.2, 6.396, 13.222], [3.304, 4.406, 13.828], [0.038, 6.373, 14.338], [1.087, 4.254, 14.745], [-3.229, 4.182, 14.816], [-1.023, 3.157, 15.141], [1.246, 2.097, 15.705], [-0.947, 5.346, 16.241], [-0.914, 1.053, 16.219], [0.088, 7.505, 16.763], [1.219, 5.176, 17.173], [2.231, 3.019, 17.704], [-2.117, 3.004, 17.739], [0.082, 1.996, 18.173], [-1.978, 5.212, 18.7], [0.203, 4.199, 19.136], [-4.139, 4.2, 19.186], [1.183, 6.349, 19.665], [2.342, 4.056, 20.125], [-0.998, 6.187, 20.669], [-1.002, 1.867, 20.631], [-3.164, 5.176, 21.134], [-0.875, 4.041, 21.582]]}}, {"contact_face": "(100)", "contact_strains_percent": [-2.1, -5.8], "area_angstrom2": 37.6, "formula": "Ga17Ir19Sb17Si18", "electron_barrier_eV": 0.26, "hole_barrier_eV": 0.28, "interface_energy_J_per_m2": 1.16, "rough_electron_barriers_at_the_semiconductors_upper_and_lower_faces_from_the_field_in_its_middle_eV": [0.33, 0.2], "k_mesh": [4, 4, 1], "largest_force_eV_per_angstrom": 0.085, "relaxation_settled": true, "thickest_mixed_layer_angstrom": 0.8, "contact_atoms": 37, "contact_atoms_over_3.6_angstrom_from_the_semiconductors": 25, "structure_from_the_learned_potential": {"lattice_angstrom": [[4.336, 4.336, 0.0], [-4.336, 4.336, 0.0], [1.775, -2.002, 39.138]], "species": ["Ir", "Ir", "Ir", "Ir", "Si", "Si", "Si", "Si", "Ir", "Ir", "Ga", "Sb", "Sb", "Ga", "Ga", "Sb", "Sb", "Ga", "Ga", "Sb", "Sb", "Ga", "Ga", "Sb", "Sb", "Ga", "Ga", "Sb", "Sb", "Ga", "Ga", "Sb", "Sb", "Ga", "Ga", "Sb", "Sb", "Ga", "Ga", "Sb", "Sb", "Ga", "Ir", "Sb", "Ga", "Si", "Si", "Ir", "Ir", "Ir", "Ir", "Si", "Si", "Si", "Si", "Ir", "Ir", "Ir", "Ir", "Si", "Si", "Si", "Si", "Ir", "Ir", "Ir", "Ir", "Si", "Si", "Si", "Si"], "cartesian_positions_angstrom": [[-1.952, 2.604, -17.539], [0.277, 0.401, -17.523], [0.922, 3.207, -17.439], [-1.294, 5.405, -17.38], [0.929, 5.428, -16.557], [3.068, 3.213, -16.395], [-0.434, 2.109, -15.774], [-2.368, 4.128, -15.593], [-0.124, 4.278, -14.862], [4.186, 4.398, -14.696], [2.0, 4.468, -13.816], [-0.054, 6.485, -13.227], [0.074, 2.2, -12.992], [2.122, 6.525, -11.578], [-2.042, 6.501, -11.456], [2.185, 4.368, -9.985], [-2.192, 4.318, -9.989], [-0.004, 4.326, -8.46], [-0.003, 0.013, -8.42], [0.003, 2.178, -6.901], [-0.002, 6.496, -6.916], [-2.168, 2.168, -5.366], [2.168, 2.168, -5.366], [-2.168, 4.336, -3.833], [2.168, 4.336, -3.833], [0.0, 0.0, -2.3], [0.0, 4.336, -2.3], [0.0, 2.168, -0.766], [0.0, 6.504, -0.766], [-2.168, 2.168, 0.766], [2.168, 2.168, 0.766], [-2.168, 4.336, 2.3], [2.168, 4.336, 2.3], [0.0, 0.0, 3.833], [0.0, 4.336, 3.833], [0.0, 2.168, 5.366], [0.0, 6.504, 5.366], [-2.241, 2.274, 6.929], [2.23, 2.067, 6.89], [2.329, 4.34, 8.338], [-2.185, 4.38, 8.622], [0.101, 3.017, 9.505], [0.011, 0.592, 10.24], [-0.081, 6.591, 10.711], [1.97, 4.758, 11.044], [-2.749, 4.595, 11.955], [-0.518, 2.281, 11.983], [1.59, 6.733, 12.892], [-1.215, 6.004, 12.999], [0.919, 3.834, 13.015], [3.77, 4.472, 13.081], [-1.197, 3.891, 14.039], [1.001, 1.73, 14.062], [2.073, 4.968, 14.833], [-0.09, 7.133, 14.849], [0.528, 3.433, 15.9], [-1.635, 5.598, 15.898], [-2.289, 2.767, 15.874], [-0.124, 0.607, 15.912], [0.504, 5.566, 16.928], [2.666, 3.396, 16.929], [-0.585, 2.308, 17.724], [-2.755, 4.48, 17.728], [0.958, 3.856, 18.771], [-1.211, 6.026, 18.772], [1.618, 6.683, 18.751], [3.778, 4.513, 18.763], [-1.153, 3.898, 19.844], [0.992, 1.725, 19.8], [2.008, 4.955, 20.585], [-0.083, 7.103, 20.589]]}, "structure_relaxed_in_r2scan": {"lattice_angstrom": [[4.336, 4.336, 0.0], [-4.336, 4.336, 0.0], [1.86, -1.945, 39.028]], "species": ["Ir", "Ir", "Ir", "Ir", "Si", "Si", "Si", "Si", "Ir", "Ir", "Ga", "Sb", "Sb", "Ga", "Ga", "Sb", "Sb", "Ga", "Ga", "Sb", "Sb", "Ga", "Ga", "Sb", "Sb", "Ga", "Ga", "Sb", "Sb", "Ga", "Ga", "Sb", "Sb", "Ga", "Ga", "Sb", "Sb", "Ga", "Ga", "Sb", "Sb", "Ga", "Ir", "Sb", "Ga", "Si", "Si", "Ir", "Ir", "Ir", "Ir", "Si", "Si", "Si", "Si", "Ir", "Ir", "Ir", "Ir", "Si", "Si", "Si", "Si", "Ir", "Ir", "Ir", "Ir", "Si", "Si", "Si", "Si"], "cartesian_positions_angstrom": [[-2.031, 2.574, -17.513], [0.194, 0.367, -17.505], [0.829, 3.225, -17.411], [-1.328, 5.384, -17.359], [0.864, 5.406, -16.505], [2.982, 3.196, -16.397], [-0.528, 2.111, -15.729], [-2.409, 4.097, -15.585], [-0.186, 4.284, -14.805], [4.136, 4.375, -14.69], [1.955, 4.362, -13.624], [0.014, 6.487, -13.218], [0.137, 2.152, -12.995], [2.199, 6.538, -11.567], [-1.968, 6.544, -11.451], [2.221, 4.39, -9.95], [-2.182, 4.344, -9.99], [-0.0, 4.338, -8.456], [0.019, 0.024, -8.395], [0.009, 2.192, -6.89], [0.002, 6.502, -6.905], [-2.168, 2.168, -5.366], [2.168, 2.168, -5.366], [-2.168, 4.336, -3.833], [2.168, 4.336, -3.833], [0.0, 0.0, -2.3], [0.0, 4.336, -2.3], [0.0, 2.168, -0.766], [0.0, 6.504, -0.766], [-2.168, 2.168, 0.766], [2.168, 2.168, 0.766], [-2.168, 4.336, 2.3], [2.168, 4.336, 2.3], [0.0, 0.0, 3.833], [0.0, 4.336, 3.833], [0.0, 2.168, 5.366], [0.0, 6.504, 5.366], [-2.241, 2.238, 6.931], [2.228, 2.041, 6.887], [2.29, 4.291, 8.33], [-2.19, 4.346, 8.592], [0.079, 3.013, 9.431], [-0.006, 0.575, 10.23], [-0.032, 6.585, 10.705], [1.991, 4.754, 11.042], [-2.734, 4.608, 11.921], [-0.514, 2.306, 11.921], [1.623, 6.764, 12.898], [-1.204, 6.017, 12.991], [0.918, 3.849, 13.017], [3.811, 4.516, 13.057], [-1.18, 3.921, 14.003], [1.012, 1.75, 14.012], [2.088, 4.996, 14.787], [-0.079, 7.16, 14.803], [0.536, 3.463, 15.871], [-1.629, 5.625, 15.864], [-2.286, 2.785, 15.845], [-0.121, 0.621, 15.875], [0.501, 5.588, 16.878], [2.662, 3.417, 16.881], [-0.587, 2.326, 17.676], [-2.753, 4.497, 17.681], [0.943, 3.869, 18.722], [-1.213, 6.033, 18.72], [1.626, 6.705, 18.694], [3.786, 4.53, 18.697], [-1.162, 3.92, 19.779], [0.997, 1.749, 19.723], [2.026, 4.98, 20.521], [-0.077, 7.142, 20.525]]}}], "notes_on_the_results": {"notes": ["at electron barriers under 0.20 eV the Fermi level is inside r²SCAN's own conduction band, whose electrons may hold the barrier up", "the search could add or remove atoms at the chemical potentials given, as if from a reservoir, and the interface energy includes what that gained; had the two crystals been their only source, with pure elements left over, the same cells would give 1.31 J/m², or less if those elements reacted in turn", "the learned potential has this contact's own cell up to 5% from r²SCAN's, so its choice of cells, and the strain energy that the interface energy rests on, are less sure", "the calculated gap is 0.2 to 0.4 eV narrower than the measured one"]}, "run_times": ["structure search with the learned potential PET-MAD, 2 runs (67 to 71 atoms): 430 to 533 s each on 16 vCPUs (AMD EPYC).", "r²SCAN relaxation in our DFT code, 2 runs (67 to 71 atoms): 53 to 55 s each on 16 vCPUs (AMD EPYC).", "r²SCAN single point in our DFT code (67 atoms): 134 s on 16 vCPUs (AMD EPYC).", "r²SCAN single point in our DFT code (71 atoms): 52 s on 16 vCPUs (AMD EPYC)."]}